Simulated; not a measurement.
{"formula": "Na2YPuO6", "space_group": "R3", "property": "magnetic ordering temperature, exchange couplings and magnons", "method": {"name": "r²SCAN+U (U = 1 eV on Pu) fit to collinear orders' energies, with a classical Monte Carlo", "program": "The DFT code and UppASD 6.0.2", "known_error": "Our tests had too few crystals with such spins to give its error."}, "notes": ["The couplings are from the energies of collinear orders, with the relaxed crystal held. 12 runs were made, in cells of up to 40 atoms. The k-meshes have 16 to 36 points.", "The Curie–Weiss temperature is much rougher than an ordering temperature, and can have the wrong sign where couplings compete.", "With the same couplings, quantum spins S would have mean-field and Curie–Weiss temperatures (S + 1)/S times as large as these classical ones.", "With a U the couplings and magnons may still be too strong. Classical spins order too low, which can hide that in the temperature.", "The remaining notes are on the crystal's structure and ground state.", "With spin–orbit coupling a gap in r²SCAN+U is usually too narrow, so it needn't be nearer the real one than the gap without.", "r²SCAN+U can choose the wrong magnetic order, or give one to a crystal that really has none."], "caution": "Some of these results are doubtful; see the notes after them.", "values": {"neel_temperature_K": null}, "structure": {"cell": {"a": 5.742, "c": 14.464}, "sites": [["Na", "3a", 0, 0, 0], ["Na", "3a", 0, 0, 0.499], ["Y", "3a", 0, 0, 0.2316], ["Pu", "3a", 0, 0, 0.729], ["O", "9b", 0.0165, 0.4135, 0.4721], ["O", "9b", 0.084, 0.722, 0.3138]], "relaxed_in": "r²SCAN+U (U = 1 eV on Pu)", "starting_structure": "a calculated one from the Alexandria database"}, "ground_state": {"method": "r²SCAN+U", "program": "dft", "energy_above_hull_meV_per_atom": 49, "magnetic_order": "antiferromagnetic"}, "notes_on_the_results": {"notes": ["Because of the f moments of Pu, none of the figures below is given as a value.", "They are fitted to E = −Σ J e·e over pairs of unit vectors, so a positive J favours parallel spins. There are 3 couplings, out to 8.2 Å, which take in those of longer bonds. The fit misses the energies by 0.00 meV per spin, where those energies span 2.3 meV per spin. The spins are Pu 1.0 μB, by the orders' net moments. Spin–orbit coupling is left out, and the functional describes the f moments of Pu badly, so what follows may be far from the truth.", "The chief couplings in meV, each with the first atom's number of such neighbours and how their spins lie: Pu–Pu +0.05 (6 at 5.74 Å, parallel), +0.04 (6 at 5.85 Å, opposed), −0.36 (6 at 8.20 Å, opposed).", "All of one atom's couplings add up to: Pu +2.17 meV. In such a sum each counts as positive where it favours this order. In the model, parallel spins lie 1.9 meV per spin above this order, with the structure held.", "In the model this order is stable against every small turn, so no spiral, canting or other order lies lower.", "In a classical Monte Carlo (UppASD) it orders at 6.2 K, against 8.4 K in mean field. The order's stiffness depends on distant couplings, which stand in for all longer ones, so the Monte Carlo's figure is rough. The Curie–Weiss temperature is −6.2 K for these classical spins.", "Magnons, by UppASD's linear spin-wave theory without anisotropy: their band is 4.6 meV wide, and long waves travel at 3.0 km/s. But the long waves depend too much on distant couplings for that to be given as a value.", "The remaining notes are on the crystal's structure and ground state.", "The ground state's moments on plutonium are the spins alone, without the orbital moments that spin–orbit coupling brings. The real moments on plutonium, and their order, may be quite different, or they may vanish."]}, "run_times": {"this_property": ["r²SCAN+U single point, 2 runs (20 atoms, 32 k-points, spin-polarised): 25 to 48 s each on 4 vCPUs.", "r²SCAN+U single point, 10 runs (spin-polarised): from 16 s (20 atoms, 32 k-points) to 2.9 min (40 atoms, 3×3×3 k-mesh) on 16 vCPUs, summing to 8.8 min.", "UppASD, classical Heisenberg Monte Carlo temperature scan with the model's ground state and spin waves (2 spins and 18 couplings per cell, supercells of some thousands of spins): 19 s on 16 vCPUs (AMD EPYC).", "Together these used 2.5 vCPU-hours."]}}